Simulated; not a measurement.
{"formula": "Ti2V2Mo", "space_group": "C2/m", "property": "relaxed structure and formation energy", "method": {"name": "r²SCAN", "program": "dft", "known_error": "On magnetic metals in our tests, it missed measured formation enthalpies by 0.08 eV per atom and volumes by 2% on average. Its competing phases and elements may have used any of our builds. Put on one zero, their energies agreed within 0.13 meV per atom in nine of ten, but about one magnetic run in fifty ended in another state."}, "notes": ["A learned potential took the relaxation's first steps, and DFT finished it. No distortion of lower symmetry was looked for, except any that an order of spins or orbitals brings, so the crystal may be unstable against one.", "The hull is built from a list of measured and predicted phases of these elements, in the same method. Most of those were relaxed by a learned potential and then loosely by DFT, which in a few left the potential's cell as it was.", "In our tests the cohesive energies of 22 transition metals missed by 0.4 eV per atom on average, and a compound carries its elements' errors in proportion.", "The states at the Fermi level are averaged over about 0.1 eV.", "The formation energy is relative to ω-Ti (lower in r²SCAN than its usual form), bcc V and bcc Mo.", "Our list of phases has no other structure of this formula, so none was compared."], "caution": "Some of these results are doubtful; see the notes after them.", "values": {"formation_energy_eV_per_atom": -0.021, "energy_above_hull_meV_per_atom": 42, "cohesive_energy_eV_per_atom": 4.89, "band_gap_eV": 0.0, "states_at_fermi_level_per_eV_per_atom": 1.25, "unenhanced_sommerfeld_coefficient_mJ_per_K2_per_mol_of_atoms": 2.95, "density_g_per_cm3": 6.39, "volume_Å3_per_atom": 15.27, "magnetic_order": "antiferromagnetic", "kind_of_order_is_decided_in_this_method": false, "net_moment_μB_per_formula_unit": 0.0, "dimensions_of_bonding": 3, "is_polar": false, "nearest_neighbours_Å": {"V–Mo": 2.57, "Ti–Mo": 2.71}, "neighbours": {"Ti": "3 Mo (2 at 2.71 and 1 at 3.23 Å), 6 V at 2.77 to 3.10 Å and 5 Ti (2 at 2.87, 1 at 2.95 and 2 at 3.11 Å)", "V": "3 Mo (2 at 2.57 and 1 at 3.17 Å), 4 V (2 at 2.59 and 2 at 3.11 Å) and 6 Ti at 2.77 to 3.10 Å", "Mo": "6 V (4 at 2.57 and 2 at 3.17 Å), 6 Ti (4 at 2.71 and 2 at 3.23 Å) and 2 Mo at 3.11 Å"}, "lowest_mixture_of_other_formulas": [{"formula": "V3Mo2", "space_group": "R-3m", "share_of_atoms": 0.5, "formation_energy_eV_per_atom": -0.121, "structure_is_by_analogy": true}, {"formula": "Ti", "share_of_atoms": 0.35}, {"formula": "TiV2", "space_group": "I4/mmm", "share_of_atoms": 0.15, "formation_energy_eV_per_atom": -0.016, "structure_is_from": "Alexandria"}], "energy_above_that_mixture_meV_per_atom": 42}, "structure": {"cell": {"a": 9.842, "b": 3.11, "c": 6.919, "beta": 133.86}, "sites": [["Ti", "4i", 0.4115, 0, 0.6055], ["V", "4i", 0.2275, 0, 0.83], ["Mo", "2a", 0, 0, 0]], "relaxed_in": "r²SCAN", "before_relaxation": {"source": "a calculated one from the Alexandria database", "space_group": "C2/m", "cell": {"a": 9.87, "b": 3.12, "c": 6.889, "beta": 133.81}, "sites": [["Ti", "4i", 0.4109, 0, 0.6046], ["V", "4i", 0.2245, 0, 0.8296], ["Mo", "2a", 0, 0, 0]]}}, "notes_on_the_results": {"notes": ["The relaxed crystal is itself among the listed phases, one from Alexandria.", "The magnetic order is undecided, since the lowest states are too close to rank with confidence. DFT often gives a metal weak moments that the real one lacks, so this one's may not be real."]}, "run_times": {"relaxation_and_ground_state": ["The learned potential PET-OMat, first guess at the structure, which DFT may not use (5 atoms): 11 s on 4 vCPUs (AMD EPYC).", "r²SCAN single point, 12 runs (5 atoms): from 8 s (450 k-points, light settings) to 29 s (432 k-points, spin-polarised, light settings) on 4 vCPUs (AMD EPYC), summing to 3.8 min.", "r²SCAN single point, 5 runs (10 atoms, spin-polarised): from 7 s (216 k-points, light settings) to 32 s (648 k-points) on 16 vCPUs (AMD EPYC), summing to 76 s.", "r²SCAN relaxation, 5 runs: from 12 s (5 atoms, 576 k-points, 7 steps) to 46 s (10 atoms, 648 k-points, spin-polarised, 6 steps) on 16 vCPUs (AMD EPYC), summing to 2.5 min.", "r²SCAN single point with band energies (10 atoms, 648 k-points, bands at 390 k-points, spin-polarised): 35 s on 16 vCPUs (AMD EPYC).", "Together these used 86 vCPU-minutes."]}}